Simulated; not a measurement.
{"material": "amorphous SiO₂/largely crystalline HfO₂ with an oxide layer of 75% Eu and 25% U", "family": "dipole layers between amorphous silica and largely crystalline hafnia", "design": {"dopant": "Eu", "codopant": "U", "share": 25}, "added_cations_1e14_per_cm2": {"Eu": 5.44, "U": 1.81}, "method": "Learned potentials made this structure. NEP89 quenched the two films, and PET-MAD relaxed them, and then, with every mass set to 25 u, melted the middle of the stack at 5000 K, held it at 3200 K for 4.5 ps, cooled it to 1400 K in 9 ps and then to 100 K, and relaxed it. r²SCAN in VASP at 420 eV (PAW, Γ point, dipole correction) then relaxed it for up to 12 steps, towards 0.12 eV/Å. Atoms tagged 0 stayed where the potentials put them, and those tagged 2 moved as one body. A threshold shift is the vacuum step of a blank, which is the same stack with a layer of HfO₂, less this stack's. The learned potential is poor for open 4f shells, so it melted Y in place of Eu, and only the DFT relaxation tells the two apart. There Eu is trivalent, with its 4f electrons held in the core, so their levels are left out of the gap. Our DFT code has no PAW file of Eu, Gd or Yb with 4f in the core, so VASP calculated these cells. The undoped ones are our DFT code's.", "check_against_measurements": "This method missed its check: for six elements, differences between mean shifts were 0.32 V off, where 0.25 was allowed and predicting no change gives 0.44. That supports a large change's direction, and not its size. The other quantities are unchecked. No measured shift was compared for Eu. No measured shift was compared for U.", "limits": "There is no silicon channel, gate metal or fixed charge, and the layer was put at the interface by hand. The potentials have no explicit long-range electrostatics. PET-MAD's energies favour large dipoles more than r²SCAN's do, so it probably exaggerates differences between layers. The slab's free faces can set its gap. The melt's height is fixed by an assumed volume for each oxide, which the added thickness mostly repeats.", "note": "This is one small glass. Its step scatters from glass to glass by 0.6 to 1.2 V, depending on the layer, so only the mean of many is a prediction. A state's shares are of its weight inside VASP's PAW spheres, and another division would give other shares.", "zero_of_the_shifts": "The blank only adds HfO₂ to HfO₂, which should shift nothing, yet its vacuum step lies 0.26 ± 0.05 V from that of the stack with no layer, for an unknown cause. So the zero of these shifts is unsure by about that much, and those from the blank were mostly more negative than the measured ones.", "threshold_shift_of_all_cells_V": {"mean": -0.337, "standard_error": 0.071, "cells": 123, "mean_from_the_stack_with_no_layer": -0.099}, "r2SCAN": {"vacuum_step_hafnia_less_silica_eV": -1.644, "slab_gap_eV": 1.6, "highest_filled_state_shares": {"O": 0.94, "Si": 0.0, "Hf": 0.06, "Eu": 0.0, "U": 0.0}, "lowest_empty_state_shares": {"O": 0.01, "Si": 0.0, "Hf": 0.0, "Eu": 0.0, "U": 0.98}, "threshold_shift_V": 0.23, "largest_force_left_eV_per_angstrom": 0.1, "dopants": {"Eu": {"effective_coordination_number": 5.19, "oxygen_bond_angstrom": 2.303, "share_of_its_oxygens_on_Si": 0.25, "share_of_its_oxygens_on_Hf": 0.79}, "U": {"effective_coordination_number": 4.75, "oxygen_bond_angstrom": 2.054, "share_of_its_oxygens_on_Si": 0.27, "share_of_its_oxygens_on_Hf": 0.55}}, "Si_O_Si_bridges": 41, "oxygens_on_one_Si": 14, "O_O_bonds": 0}, "structure_from_the_learned_potentials": {"cell_angstrom": [10.5, 10.5, 30.0], "elements": "O O O O O Si Si O Si Si Si O Si Si O O O Si O Si Si O O Si Si Si O O O O O Si O O O O O O O O Si O O O Si O O O O O O O O Si O O O Si Si O Si Si Si O Si O Si O O O O O Hf O O O Hf O Hf O O O O O O O Hf O O O Hf Hf O O O O Hf O O O O O O Hf Hf O Hf O Hf O O Hf O O Hf Hf O O Hf O Hf O Hf O Hf O Hf O O Hf O Hf O O Hf O O O O O O O Hf Hf Eu Eu Eu O O O Eu O O Eu O U O O O O O O U Eu O O O", "tags": "10101100000011110010110100110001001100111010000101011100101101001011011021122222121211221221222121211111111222211122211221121112221212122121121111111111111111111111111", "positions_angstrom": [[9.441, 7.463, 10.551], [6.463, 9.793, 5.371], [9.076, 3.076, 12.706], [7.145, 3.904, 5.752], [4.871, 2.138, 13.693], [9.31, 0.831, 9.124], [5.062, 9.721, 6.209], [4.737, 3.018, 6.295], [2.286, 0.317, 6.288], [1.471, 7.931, 7.557], [6.609, 5.971, 8.644], [3.157, 4.156, 8.025], [2.263, 5.208, 11.988], [0.009, 3.622, 13.196], [1.131, 8.109, 9.122], [2.435, 5.424, 10.365], [5.326, 6.929, 8.269], [5.747, 4.28, 6.486], [3.423, 4.215, 12.533], [3.699, 2.698, 7.484], [0.047, 8.583, 10.221], [2.604, 10.271, 12.881], [3.79, 0.089, 5.652], [4.733, 3.717, 13.31], [8.681, 3.822, 6.319], [6.807, 9.943, 8.638], [9.832, 9.996, 9.89], [4.768, 0.884, 10.946], [4.597, 8.189, 6.099], [6.177, 4.528, 8.037], [0.676, 4.201, 8.663], [3.607, 1.552, 9.996], [8.748, 3.639, 7.939], [8.982, 10.395, 5.432], [0.852, 4.425, 12.072], [7.006, 6.154, 10.194], [1.889, 9.407, 7.0], [8.011, 6.479, 7.923], [9.76, 2.213, 9.848], [7.68, 0.768, 9.044], [2.184, 4.187, 9.334], [4.516, 2.015, 8.703], [5.614, 0.479, 16.115], [9.978, 0.842, 7.648], [9.97, 1.032, 6.032], [5.452, 10.163, 7.748], [8.366, 7.775, 5.609], [2.636, 2.857, 10.205], [2.732, 6.909, 7.305], [1.118, 8.907, 11.452], [0.962, 0.732, 5.424], [3.864, 8.928, 10.997], [2.428, 0.388, 10.122], [2.51, 9.781, 11.314], [9.45, 2.54, 5.672], [2.49, 1.681, 7.162], [8.347, 5.99, 12.459], [7.912, 9.303, 5.95], [5.266, 9.793, 11.159], [6.328, 9.291, 10.031], [9.066, 6.73, 6.663], [8.508, 6.141, 10.887], [4.341, 6.862, 6.96], [4.889, 5.607, 6.055], [7.312, 7.732, 17.102], [9.337, 5.275, 5.982], [9.721, 3.719, 9.222], [5.796, 9.674, 12.652], [0.046, 7.358, 6.994], [2.275, 6.557, 12.89], [9.206, 4.823, 10.247], [7.828, 9.237, 7.583], [9.562, 9.393, 23.089], [0.966, 2.485, 13.816], [9.384, 9.309, 20.92], [0.174, 0.643, 22.81], [6.893, 7.642, 24.18], [5.742, 2.393, 24.62], [4.302, 2.391, 23.1], [2.934, 9.384, 24.562], [1.734, 6.395, 20.057], [0.49, 5.893, 24.625], [4.115, 9.544, 21.008], [5.742, 5.896, 24.62], [4.12, 5.856, 20.925], [5.939, 3.321, 17.569], [6.894, 4.144, 24.185], [2.932, 5.888, 24.573], [4.08, 2.378, 21.012], [0.175, 4.141, 22.813], [9.559, 2.393, 23.092], [3.288, 7.741, 20.556], [2.897, 0.641, 22.614], [5.422, 4.141, 22.804], [2.933, 2.383, 24.578], [4.176, 0.828, 18.873], [9.56, 5.893, 23.088], [1.231, 4.116, 18.87], [0.49, 2.39, 24.629], [6.546, 4.173, 20.03], [8.685, 8.099, 16.335], [6.672, 1.03, 19.816], [7.198, 3.098, 15.172], [8.447, 4.232, 20.456], [5.33, 2.535, 15.828], [0.32, 2.12, 16.844], [5.354, 2.479, 19.436], [5.424, 7.639, 22.794], [4.305, 5.889, 23.099], [2.9, 7.629, 22.614], [8.181, 2.397, 24.557], [0.1, 7.716, 20.379], [7.036, 9.016, 18.178], [3.89, 3.927, 19.026], [1.642, 7.638, 24.199], [1.64, 4.138, 24.205], [8.15, 4.143, 22.6], [7.162, 6.277, 17.851], [9.58, 6.526, 15.177], [8.15, 0.647, 22.6], [6.891, 0.644, 24.183], [9.488, 5.933, 20.881], [2.704, 0.53, 20.348], [8.181, 9.394, 24.55], [2.576, 4.108, 20.436], [1.422, 0.515, 18.734], [8.427, 0.553, 20.421], [2.897, 4.131, 22.621], [0.491, 9.391, 24.627], [4.307, 9.389, 23.091], [3.477, 8.403, 14.537], [1.642, 0.639, 24.201], [9.302, 2.363, 20.928], [0.178, 7.644, 22.805], [0.276, 2.307, 18.862], [5.742, 9.393, 24.613], [8.182, 5.897, 24.552], [1.671, 9.04, 20.529], [8.152, 7.641, 22.598], [9.042, 3.564, 18.704], [9.882, 5.534, 16.851], [5.42, 0.643, 22.798], [1.491, 1.544, 15.424], [7.785, 4.341, 13.547], [5.163, 5.682, 18.817], [4.536, 10.486, 14.103], [4.39, 6.509, 15.394], [1.581, 2.288, 20.558], [4.595, 7.848, 19.006], [9.331, 0.684, 18.69], [8.026, 4.299, 16.894], [7.713, 5.731, 15.123], [1.025, 10.074, 15.437], [1.326, 6.006, 17.708], [3.564, 6.024, 17.2], [5.095, 9.598, 17.766], [4.678, 4.378, 14.846], [1.196, 7.066, 15.615], [10.032, 4.723, 14.309], [6.061, 4.227, 12.586], [3.429, 9.394, 17.07], [5.877, 7.927, 16.279], [1.584, 8.345, 14.016], [0.018, 9.804, 17.47], [3.351, 1.855, 15.815], [0.128, 7.878, 18.445], [10.239, 8.031, 13.74]]}, "structure_after_r2SCAN": {"cell_angstrom": [10.5, 10.5, 30.0], "elements": "O O O O O Si Si O Si Si Si O Si Si O O O Si O Si Si O O Si Si Si O O O O O Si O O O O O O O O Si O O O Si O O O O O O O O Si O O O Si Si O Si Si Si O Si O Si O O O O O Hf O O O Hf O Hf O O O O O O O Hf O O O Hf Hf O O O O Hf O O O O O O Hf Hf O Hf O Hf O O Hf O O Hf Hf O O Hf O Hf O Hf O Hf O Hf O O Hf O Hf O O Hf O O O O O O O Hf Hf Eu Eu Eu O O O Eu O O Eu O U O O O O O O U Eu O O O", "tags": "10101100000011110010110100110001001100111010000101011100101101001011011021122222121211221221222121211111111222211122211221121112221212122121121111111111111111111111111", "positions_angstrom": [[9.451, 7.449, 10.586], [6.463, 9.793, 5.371], [9.044, 3.07, 12.781], [7.145, 3.904, 5.752], [4.934, 2.074, 13.744], [9.316, 0.825, 9.127], [5.062, 9.721, 6.209], [4.737, 3.018, 6.295], [2.286, 0.317, 6.288], [1.471, 7.931, 7.557], [6.609, 5.971, 8.644], [3.157, 4.156, 8.025], [2.26, 5.137, 12.021], [-0.018, 3.598, 13.273], [1.133, 8.109, 9.128], [2.426, 5.388, 10.407], [5.326, 6.929, 8.269], [5.747, 4.28, 6.486], [3.428, 4.162, 12.598], [3.699, 2.698, 7.484], [0.05, 8.573, 10.233], [2.6, 10.229, 12.947], [3.79, 0.089, 5.652], [4.732, 3.65, 13.382], [8.681, 3.822, 6.319], [6.807, 9.943, 8.638], [9.843, 9.99, 9.897], [4.78, 0.885, 10.955], [4.597, 8.189, 6.099], [6.177, 4.528, 8.037], [0.676, 4.201, 8.663], [3.616, 1.547, 10.004], [8.748, 3.639, 7.939], [8.982, 10.395, 5.432], [0.865, 4.329, 12.136], [7.012, 6.151, 10.194], [1.889, 9.407, 7.0], [8.011, 6.479, 7.923], [9.764, 2.21, 9.851], [7.686, 0.766, 9.04], [2.182, 4.179, 9.333], [4.516, 2.015, 8.703], [5.741, 0.469, 16.321], [9.978, 0.842, 7.648], [9.97, 1.032, 6.032], [5.452, 10.163, 7.748], [8.366, 7.775, 5.609], [2.645, 2.853, 10.203], [2.732, 6.909, 7.305], [1.119, 8.884, 11.483], [0.962, 0.732, 5.424], [3.866, 8.934, 11.031], [2.428, 0.393, 10.175], [2.509, 9.777, 11.357], [9.45, 2.54, 5.672], [2.49, 1.681, 7.162], [8.314, 5.956, 12.472], [7.912, 9.303, 5.95], [5.276, 9.795, 11.18], [6.328, 9.302, 10.04], [9.066, 6.73, 6.663], [8.504, 6.13, 10.897], [4.341, 6.862, 6.96], [4.889, 5.607, 6.055], [7.384, 7.717, 17.263], [9.337, 5.275, 5.982], [9.718, 3.715, 9.223], [5.807, 9.658, 12.675], [0.046, 7.358, 6.994], [2.231, 6.5, 12.917], [9.215, 4.816, 10.263], [7.828, 9.237, 7.583], [9.609, 9.298, 23.261], [0.886, 2.486, 14.007], [9.446, 9.222, 21.102], [0.222, 0.549, 22.981], [6.941, 7.548, 24.352], [5.789, 2.298, 24.791], [4.35, 2.296, 23.271], [2.981, 9.29, 24.734], [1.786, 6.306, 20.252], [0.537, 5.799, 24.797], [4.171, 9.446, 21.195], [5.79, 5.802, 24.791], [4.184, 5.802, 21.092], [5.919, 3.214, 17.686], [6.941, 4.049, 24.357], [2.98, 5.793, 24.745], [4.158, 2.288, 21.177], [0.223, 4.047, 22.984], [9.606, 2.299, 23.264], [3.324, 7.666, 20.741], [2.944, 0.547, 22.786], [5.47, 4.046, 22.975], [2.981, 2.289, 24.75], [4.234, 0.723, 19.038], [9.608, 5.799, 23.26], [1.304, 4.016, 19.052], [0.538, 2.296, 24.801], [6.638, 4.068, 20.14], [8.755, 8.058, 16.478], [6.737, 0.985, 19.982], [7.2, 3.097, 15.256], [8.521, 4.117, 20.637], [5.375, 2.493, 15.912], [0.475, 1.898, 17.039], [5.408, 2.413, 19.591], [5.471, 7.545, 22.966], [4.352, 5.795, 23.27], [2.947, 7.534, 22.785], [8.228, 2.302, 24.729], [0.149, 7.628, 20.572], [7.11, 8.946, 18.378], [3.938, 3.847, 19.215], [1.689, 7.544, 24.37], [1.688, 4.044, 24.377], [8.197, 4.048, 22.772], [7.226, 6.242, 17.96], [9.587, 6.506, 15.274], [8.197, 0.553, 22.772], [6.938, 0.549, 24.354], [9.55, 5.827, 21.056], [2.765, 0.431, 20.562], [8.228, 9.299, 24.722], [2.631, 4.02, 20.622], [1.499, 0.386, 18.979], [8.472, 0.46, 20.611], [2.945, 4.036, 22.793], [0.538, 9.296, 24.798], [4.354, 9.295, 23.263], [3.482, 8.288, 14.523], [1.69, 0.544, 24.372], [9.353, 2.26, 21.113], [0.225, 7.549, 22.976], [0.372, 2.199, 19.06], [5.79, 9.298, 24.784], [8.229, 5.802, 24.724], [1.722, 8.94, 20.746], [8.199, 7.546, 22.769], [9.165, 3.493, 18.889], [9.951, 5.462, 16.906], [5.468, 0.548, 22.969], [1.534, 1.445, 15.491], [7.782, 4.365, 13.611], [5.202, 5.643, 18.943], [4.572, 10.391, 14.249], [4.519, 6.465, 15.426], [1.654, 2.202, 20.744], [4.5, 7.877, 19.074], [9.398, 0.633, 18.902], [8.077, 4.229, 17.046], [7.709, 5.739, 15.206], [1.069, 9.991, 15.455], [1.397, 5.935, 17.854], [3.649, 5.946, 17.256], [5.158, 9.593, 17.902], [4.65, 4.27, 14.94], [1.203, 7.078, 15.666], [10.004, 4.758, 14.334], [6.047, 4.251, 12.698], [3.573, 9.404, 16.975], [5.96, 7.956, 16.42], [1.574, 8.273, 14.02], [0.066, 9.746, 17.588], [3.412, 1.712, 15.809], [0.184, 7.8, 18.644], [10.21, 7.953, 13.796]]}, "run_times": ["melt and quench of 2 cells with the learned potential PET-MAD, 64 runs (167 atoms): 3,577 to 6,317 s each on 4 vCPUs (AMD EPYC, Intel Xeon).", "r²SCAN relaxation in VASP, 128 runs (167 atoms): 1,064 to 16,756 s each on 16 vCPUs (AMD EPYC, Intel Xeon).", "HSE06 single point in VASP, 4 runs (167 atoms): 1,799 to 2,546 s each on 16 vCPUs (AMD EPYC)."]}